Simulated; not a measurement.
{"formula": "BaCl2", "space_group": "P-62m", "property": "spin–orbit splittings at the band edges", "method": {"name": "r²SCAN with spin–orbit coupling", "program": "dft", "known_error": "In our tests on 11 semiconductors with no atom heavier than tellurium, r²SCAN's split-off energies were typically 5% under the measured ones (in Carrier and Wei, arXiv:cond-mat/0403409), while its gaps are usually too narrow, and its spin splittings have had only one test against measurement (Sakano et al., arXiv:1205.3005)."}, "notes": ["The bands, and so the gap, were made self-consistent with spin–orbit coupling, with no atom moved.", "The remaining notes are on the crystal's structure and ground state.", "The gap of a halide in r²SCAN+rVV10 is typically 25 to 35% too narrow, by our tests."], "values": {"r²SCAN_gap_without_the_coupling_eV": 5.07, "r²SCAN_gap_with_the_coupling_eV": 5.01, "valence_top_at": "Γ", "conduction_bottom_at": "Γ", "valence_split_off_energy_eV": 0.18, "valence_spin_splitting_meV": 0, "valence_spin_splitting_coefficient_α_eV_Å": "under 0.05", "conduction_spin_splitting_meV": 0, "conduction_spin_splitting_coefficient_α_eV_Å": "under 0.05"}, "structure": {"cell": {"a": 8.052, "c": 4.613}, "sites": [["Ba", "1a", 0, 0, 0], ["Ba", "2d", "1/3", "2/3", 0.5], ["Cl", "3f", 0.4109, 0, 0], ["Cl", "3g", 0.7439, 0, 0.5]], "relaxed_in": "r²SCAN+rVV10", "starting_structure": "a calculated one from the Materials Project"}, "ground_state": {"method": "r²SCAN+rVV10", "program": "dft", "energy_above_hull_meV_per_atom": 0, "magnetic_order": "none"}, "notes_on_the_results": {"notes": ["Without the coupling, the valence edge at Γ has three levels within 15 meV. With it, the second pair of levels there lies 7.6 meV lower than the first, and the third 184 meV lower. That fits one threefold level which the crystal field has split, with a split-off energy of 179 meV, though the levels' orbitals weren't examined.", "Without the coupling, the conduction edge isn't a threefold level that lies clear of the other bands, so it gets no split-off energy.", "Spins at the valence edge: the band's two branches lie within 1 meV of each other. Near Γ they have no splitting that is linear in k, or one with a coefficient under 0.05 eV Å. The fit gives about 0.005, which is too small to be resolved here.", "Spins at the conduction edge: the band's two branches lie within 1 meV of each other. Near Γ they have no splitting that is linear in k, or one with a coefficient under 0.05 eV Å."]}, "run_times": {"this_property": ["r²SCAN single point, 2 runs (9 atoms): 7 s (45 k-points) and 9 s (200 k-points) on 4 vCPUs (AMD EPYC).", "r²SCAN single point with band energies, 2 runs (9 atoms, 45 k-points): 6 s (bands at 3 k-points) and 15 s (bands at 49 k-points) on 4 vCPUs (AMD EPYC).", "r²SCAN+SOC single point with band energies (9 atoms, 45 k-points, with a search for the band edges over many further k-points): 16 s on 16 vCPUs (AMD EPYC).", "Together these used 6.7 vCPU-minutes."]}}